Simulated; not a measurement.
{"formula": "Bi4SnTe7", "space_group": "P-3m1", "property": "infrared spectrum", "method": {"name": "r²SCAN+rVV10, from the harmonic vibrations at Γ and the Born charges, with the response to a field in r²SCAN", "program": "dft", "known_error": "In our tests of r²SCAN on 200 measured infrared and Raman lines of 41 crystals, half of the frequencies were within 1.6% and nine in ten within 7%, soft ones worst, but no intensity was compared with a measurement."}, "notes": ["By symmetry, the optical modes are 5A1g + 5Eg, seen in Raman spectra alone; and 6A2u + 6Eu, seen in infrared spectra alone.", "Only a few kinds of bond are examined in naming a mode's motion, so it may also stretch others.", "The lines are at their harmonic, transverse frequencies. Stability away from Γ wasn't calculated. Intensities are areas, averaged over directions and for a mole of the formula as it's written. A relative one has the largest as 100, and is null where symmetry forbids the line. Brackets give the direction of the field that is absorbed. Only the main shares of the kinetic energy are given.", "The remaining notes are on the crystal's structure and ground state.", "Without spin–orbit coupling, the gap in r²SCAN+rVV10 of a compound of Pb, Bi or Po can be far wider than the real one, as it is in PbTe and Bi₂Te₃.", "With spin–orbit coupling a gap in r²SCAN+rVV10 is usually too narrow, so it needn't be nearer the real one than the gap without."], "caution": "Some of these results are doubtful; see the notes after them.", "structure": {"cell": {"a": 4.407, "c": 24.574}, "sites": [["Bi", "2d", "1/3", "2/3", 0.159], ["Bi", "2d", "1/3", "2/3", 0.4172], ["Sn", "1a", 0, 0, 0], ["Te", "1b", 0, 0, 0.5], ["Te", "2c", 0, 0, 0.2281], ["Te", "2d", "1/3", "2/3", 0.6523], ["Te", "2d", "1/3", "2/3", 0.9246]], "relaxed_in": "r²SCAN+rVV10", "starting_structure": "a calculated one from the Materials Project"}, "values": {"infrared_active_lines": 12, "strongest_line_cm-1": 60, "its_intensity_km_per_mol": 3724, "total_intensity_km_per_mol": 6982, "highest_polar_longitudinal_frequency_cm-1": 143, "lines": [{"frequency_cm-1": 15, "symmetry": "Eu (⊥ c)", "relative_intensity": 0, "raman_active": false, "kinetic_energy": "Bi 56%, Te 37%"}, {"frequency_cm-1": 22, "symmetry": "A2u (∥ c)", "relative_intensity": 0, "raman_active": false, "kinetic_energy": "Te 48%, Bi 47%"}, {"frequency_cm-1": 27, "symmetry": "Eg", "relative_intensity": null, "raman_active": true, "kinetic_energy": "Bi 69%, Te 31%"}, {"frequency_cm-1": 38, "symmetry": "Eg", "relative_intensity": null, "raman_active": true, "kinetic_energy": "Bi 72%, Te 28%"}, {"frequency_cm-1": 41, "symmetry": "A1g", "relative_intensity": null, "raman_active": true, "kinetic_energy": "Bi 54%, Te 46%"}, {"frequency_cm-1": 53, "symmetry": "Eu (⊥ c)", "relative_intensity": 58, "raman_active": false, "kinetic_energy": "Te 47%, Bi 43%", "motion": "stretches Bi–Te"}, {"frequency_cm-1": 59, "symmetry": "A1g", "relative_intensity": null, "raman_active": true, "kinetic_energy": "Bi 54%, Te 46%"}, {"frequency_cm-1": 60, "symmetry": "Eu (⊥ c)", "relative_intensity": 100, "raman_active": false, "kinetic_energy": "Sn 58%, Te 33%"}, {"frequency_cm-1": 74, "symmetry": "Eu (⊥ c)", "relative_intensity": 4, "raman_active": false, "kinetic_energy": "Te 65%, Bi 27%", "motion": "stretches Bi–Te"}, {"frequency_cm-1": 82, "symmetry": "A2u (∥ c)", "relative_intensity": 2, "raman_active": false, "kinetic_energy": "Te 61%, Sn 23%, Bi 16%"}, {"frequency_cm-1": 93, "symmetry": "Eg", "relative_intensity": null, "raman_active": true, "kinetic_energy": "Te 81%, Bi 19%", "motion": "stretches Bi–Te"}, {"frequency_cm-1": 103, "symmetry": "Eg", "relative_intensity": null, "raman_active": true, "kinetic_energy": "Te 87%"}, {"frequency_cm-1": 103, "symmetry": "Eu (⊥ c)", "relative_intensity": 3, "raman_active": false, "kinetic_energy": "Te 93%"}, {"frequency_cm-1": 108, "symmetry": "Eu (⊥ c)", "relative_intensity": 0, "raman_active": false, "kinetic_energy": "Te 78%"}, {"frequency_cm-1": 108, "symmetry": "Eg", "relative_intensity": null, "raman_active": true, "kinetic_energy": "Te 74%, Bi 26%", "motion": "stretches Bi–Te"}, {"frequency_cm-1": 111, "symmetry": "A2u (∥ c)", "relative_intensity": 10, "raman_active": false, "kinetic_energy": "Te 87%", "motion": "stretches Bi–Te"}, {"frequency_cm-1": 113, "symmetry": "A1g", "relative_intensity": null, "raman_active": true, "kinetic_energy": "Te 100%"}, {"frequency_cm-1": 126, "symmetry": "A2u (∥ c)", "relative_intensity": 10, "raman_active": false, "kinetic_energy": "Te 56%, Sn 30%"}, {"frequency_cm-1": 141, "symmetry": "A2u (∥ c)", "relative_intensity": 0, "raman_active": false, "kinetic_energy": "Te 47%, Bi 30%, Sn 23%"}, {"frequency_cm-1": 142, "symmetry": "A2u (∥ c)", "relative_intensity": 0, "raman_active": false, "kinetic_energy": "Te 53%, Bi 44%", "motion": "stretches Bi–Te"}, {"frequency_cm-1": 144, "symmetry": "A1g", "relative_intensity": null, "raman_active": true, "kinetic_energy": "Te 54%, Bi 46%", "motion": "stretches Bi–Te"}, {"frequency_cm-1": 145, "symmetry": "A1g", "relative_intensity": null, "raman_active": true, "kinetic_energy": "Te 53%, Bi 47%", "motion": "stretches Bi–Te"}]}, "ground_state": {"method": "r²SCAN+rVV10", "program": "dft", "energy_above_hull_meV_per_atom": 1, "magnetic_order": "none"}, "notes_on_the_results": {"notes": ["The Born charges, as means over directions and each element's atoms, are 6.37 for Bi, 5.59 for Sn and −4.44 for Te. A line's dipole needn't follow from the mean Born charges, since their principal values run from 3.46 to 8.17 for Bi, from 3.86 to 6.46 for Sn and from −6.29 to −1.05 for Te.", "The lowest vibration at Γ, at 15 cm⁻¹, is too near zero to tell whether the crystal would distort.", "Spin–orbit coupling closes the gap in r²SCAN+rVV10, so these values, which leave it out, may be far off."]}, "run_times": {"this_property": ["r²SCAN+rVV10 finite-difference Γ-point phonons with their ground state (12 atoms, 144 k-points): 2.5 min on 16 vCPUs (AMD EPYC).", "r²SCAN DFPT permittivity and Born charges with their ground state (12 atoms, 144 k-points, 288-point k-mesh for the density and further k-points of its own for the field's response): 96 s on 16 vCPUs (AMD EPYC).", "Together these used 65 vCPU-minutes."]}}